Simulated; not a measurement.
{"formula": "Mn(OH)Br", "space_group": "C2/m", "property": "one free layer's structure and bands, and the energy to peel it off the crystal", "method": {"name": "r²SCAN+U+rVV10 (U = 1.7 eV on Mn), with HSE06 for the gap that is marked so", "program": "dft", "known_error": "Layers with moments or a Hubbard U are all but untested against measurement, and in our tests of r²SCAN+rVV10 on others its exfoliation energies lay within the wide scatter of measurements for three crystals and 35% under the one measurement for a fourth, the gaps of 11 monolayers were on average a fifth narrower than tunnelling spectra give on a substrate (which itself narrows them), and the ionisation energies of three dichalcogenides were within 0.15 eV of the usual values on a substrate, so that with the narrow gaps their affinities came out 0.4 to 0.6 eV too large, while wide-gap BN's ionisation energy was 1.5 eV too small. Those tests were all without HSE06."}, "notes": ["The layers touch through hydrogen atoms and may be held by hydrogen bonds, which hold none of the crystals in our tests.", "The gap is called direct or indirect in the zone of the layer's magnetic cell.", "The layer's gap and levels depend on the Hubbard U, and on the program: in our tests on three such layers, two programs' gaps differed by 0.03 to 0.5 eV.", "The layer's values leave out spin–orbit coupling.", "The free layer keeps the order of spins that it has within the crystal, and no other was tried.", "The shortest contact between the crystal's layers is H–Br.", "The layer was relaxed with about 14 Å of vacuum between its images, keeping its symmetry, and wasn't tested for distortions or unstable vibrations. Its cell is converged to about 0.3% by its stress, with any steps made between relaxations in fixed cells.", "The space group and the ground state are the bulk crystal's, as are the sizes of the errors in the later notes, though their warnings about the method hold for the layer too.", "The remaining notes are on the crystal's structure and ground state.", "In our tests on oxides of divalent Mn or Ni, the gap in r²SCAN with a U was mostly too narrow, by up to 1.8 eV.", "r²SCAN+U+rVV10 can choose the wrong magnetic order, or give one to a crystal that really has none."], "caution": "Some of these results are doubtful; see the notes after them.", "values": {"exfoliation_energy_meV_per_Å2": 24.9, "exfoliation_energy_meV_per_atom": 69, "layer_band_gap_eV": 3.74, "layer_gap_is_direct": true, "layer_valence_top_at": "Γ", "layer_conduction_bottom_at": "Γ", "layer_band_gap_hse06_eV": 4.39, "layer_ionisation_energy_eV": 5.8, "layer_electron_affinity_eV": 2.06, "layer_magnetic_order": "antiferromagnetic", "layer_thickness_between_outermost_nuclei_Å": 3.79, "layer_strain_when_freed_percent": {"least": -2.5, "greatest": -0.1}, "layer_spacing_in_the_crystal_Å": 5.59, "shortest_contact_between_layers_Å": 2.74}, "structure": {"free_layer": {"layer_group_in_its_standard_setting": "p-1", "cell": {"a": 5.982, "b": 7.22, "gamma": 90.19}, "columns": ["element", "x", "y", "height_Å", "moment_within_its_sphere_μB"], "atoms": [["Mn", 0.7285, 0.3765, -0.031, -4.22], ["Mn", 0.7285, 0.8765, -0.031, 4.22], ["Mn", 0.2715, 0.1235, 0.031, -4.22], ["Mn", 0.2715, 0.6235, 0.031, 4.22], ["O", 0.5932, 0.1259, -0.933, -0.01], ["O", 0.5932, 0.6259, -0.933, 0.01], ["O", 0.4068, 0.3741, 0.933, -0.01], ["O", 0.4068, 0.8741, 0.933, 0.01], ["H", 0.5967, 0.126, -1.895, 0.0], ["H", 0.5967, 0.626, -1.895, 0.0], ["H", 0.4033, 0.374, 1.895, 0.0], ["H", 0.4033, 0.874, 1.895, 0.0], ["Br", 0.0817, 0.3744, -1.693, -0.02], ["Br", 0.0817, 0.8744, -1.693, 0.02], ["Br", 0.9183, 0.1256, 1.693, -0.02], ["Br", 0.9183, 0.6256, 1.693, 0.02]], "relaxed_in": "r²SCAN+U+rVV10 (U = 1.7 eV on Mn)"}, "bulk_crystal": {"cell": {"a": 11.917, "b": 3.613, "c": 6.136, "beta": 110.28}, "sites": [["Mn", "4i", 0.2371, 0, 0.2727], ["O", "4i", 0.3355, 0, 0.643], ["H", "4i", 0.4219, 0, 0.6913], ["Br", "4i", 0.1057, 0, 0.8178]], "relaxed_in": "r²SCAN+U+rVV10 (U = 1.7 eV on Mn)", "starting_structure": "a calculated one, made by putting other elements into a structure from the Materials Project or the Crystallography Open Database and relaxing it with the learned potential PET-OMat"}}, "ground_state": {"method": "r²SCAN+U+rVV10", "program": "dft", "energy_above_hull_meV_per_atom": 0, "magnetic_order": "antiferromagnetic"}, "notes_on_the_results": {"notes": ["Where the edges lie is less sure than the gap, since other valleys may come close.", "In HSE06, by the DFT code, at the same positions and without spin–orbit coupling, the layer's gap is 4.39 eV. The crystal's gap in HSE06 is 4.34 eV.", "The cell given is the layer's magnetic one, with 2 times the area of its chemical cell."]}, "run_times": {"this_property": ["r²SCAN+U+rVV10 single point, 14 runs (16 atoms, spin-polarised): from 5 s to 22 s (both of those: 80 k-points) on 16 vCPUs, summing to 2.2 min.", "r²SCAN+U+rVV10 relaxation in a fixed cell, 9 runs (16 atoms, spin-polarised): from 10 s (16 k-points, cell with vacuum, 5 steps) to 35 s (16 k-points, cell with vacuum, 4 steps) on 16 vCPUs, summing to 2.5 min.", "r²SCAN+U+rVV10 single point with band energies, 2 runs (16 atoms, 16 k-points, spin-polarised, cell with vacuum): 12 s (bands at 16 k-points) and 25 s (bands at 54 k-points) on 16 vCPUs (AMD EPYC).", "HSE06 single point with band energies (16 atoms, 8 k-points, bands at 2 k-points, spin-polarised, cell with vacuum): 19 s on 32 vCPUs (AMD EPYC).", "HSE06 single point with band energies (16 atoms, 3×3×3 k-mesh, bands at 4 k-points, spin-polarised): 32 s on 16 vCPUs (Intel Xeon).", "Together these used 1.7 vCPU-hours."]}}